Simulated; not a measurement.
{"formula": "HgCl2", "space_group": "Pnma", "property": "the gap and the moments in a hybrid functional", "method": {"name": "a hybrid functional, starting from the crystal as relaxed in r²SCAN+rVV10", "program": "dft", "settings": {"hybrid": "r2SCAN0"}, "run_in": "r²SCAN0", "as_run": ["The DFT code calculated the crystal as relaxed in r²SCAN+rVV10, with no atom moved, in r²SCAN0, which has 25% exact exchange at every range, with the rest of exchange and correlation from r²SCAN."], "in_general": "Bands and any moments are made self-consistent in the hybrid from the ground state's magnetic order, with atoms held and without spin–orbit coupling. The less a crystal screens, the more exact exchange it needs. In our tests against 125 nonmagnetic solids' measured gaps, HSE06 was mostly nearer where PBE0 gave under 5 eV, which averaged 0.5 too wide. PBE0 was nearer above. Beyond 6.5 eV both fell short. The DFT code gives the levels and the moments, and our own scripts find the band edges among them."}, "notes": ["The DFT code calculated the crystal as relaxed in r²SCAN+rVV10, with no atom moved, in r²SCAN0, which has 25% exact exchange at every range, with the rest of exchange and correlation from r²SCAN."], "values": {"band_gap_by_r²SCAN0_in_eV": 5.12}, "structure": {"cell": {"a": 12.642, "b": 5.863, "c": 4.269}, "sites": [["Hg", "4c", 0.1249, 0.25, 0.0462], ["Cl", "4c", 0.2676, 0.25, 0.3831], ["Cl", "4c", 0.4833, 0.25, 0.7941]], "relaxed_in": "r²SCAN+rVV10", "starting_structure": "a measured one from the Crystallography Open Database"}, "notes_on_the_results": {"notes": ["Band gap (r²SCAN0): 5.12 eV, direct, at Γ. r²SCAN+rVV10's own gap is 3.16 eV, and direct."]}, "run_times": {"this_calculation": ["r²SCAN0 single point with band energies (12 atoms, 30 k-points, bands at 8 k-points): 2.0 min on 16 vCPUs (AMD EPYC)."]}}